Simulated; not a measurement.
{"formula": "Ca4Ni", "space_group": "Ibam", "property": "Bader charges", "method": {"name": "r²SCAN, with Bader's analysis of the density", "program": "our DFT code", "known_error": "In our tests on over 100 crystals, our DFT code's and VASP's mean charges of an element differed by 0.01 e in the median, and by about 0.3 e at most, in perchlorates, where our DFT code's match a calculation with all the electrons."}, "notes": ["Sites are numbered by element in the order of the structure's list, and are given only where an element's atoms differ by 0.05 e or more.", "A Bader charge is not an oxidation state: in a salt it's usually smaller, and in an alloy it also counts how the atoms share the space.", "Our own script averages the atoms' charges, and gives any maximum of the density on a bond between two like atoms of a non-metal or metalloid to those atoms.", "Electrons between the atoms, as in an electride, count as an atom's unless the density has a maximum there."], "caution": "The crystal's structure or ground state is in some doubt; see the notes after the results.", "values": {"mean_charges_e": {"Ca": 0.78, "Ni": -3.11}, "charges_of_unlike_sites_e": {"Ca1": 0.86, "Ca2": 0.7}, "mean_basin_volumes_Å3": {"Ca": 27.7, "Ni": 57.9}}, "structure": {"cell": {"a": 7.225, "b": 14.537, "c": 6.425}, "sites": [["Ca", "8j", 0.1495, 0.1653, 0], ["Ca", "8j", 0.1965, 0.427, 0], ["Ni", "4a", 0, 0, 0.25]], "relaxed_in": "r²SCAN", "starting_structure": "a calculated one from the Alexandria database"}, "ground_state": {"method": "r²SCAN", "program": "our DFT code", "energy_above_hull_meV_per_atom": 69, "magnetic_order": "ferrimagnetic", "kind_of_order_is_decided_in_this_method": false}, "notes_on_the_results": {"notes": ["The remaining notes are on the crystal's structure and ground state.", "Another structure of this formula, one from Alexandria in space group Pm-3m, lies 21 meV per atom below the crystal.", "The magnetic order is undecided, since the lowest states are too close to rank with confidence. DFT often gives a metal weak moments that the real one lacks, so this one's may not be real."]}, "run_times": {"this_property": ["Our DFT code, r²SCAN single point with Bader charges (10 atoms, 256 k-points, spin-polarised): 30 s on 16 vCPUs (AMD EPYC)."]}}